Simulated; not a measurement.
{"formula": "Sr2PtO4", "space_group": "I4_1/acd", "property": "electronic permittivity and Born charges", "method": {"name": "HSE06 perturbation theory, with the ions held, on the structure from r²SCAN", "program": "dft", "known_error": "In our tests of HSE06 on 19 crystals without moments, the electronic permittivity was typically 2% from the measured one, and at worst 35% too low."}, "notes": ["The indices and the reflectance, at normal incidence, hold well below the gap and above the vibrations, and the polarisability is by Clausius and Mossotti's relation. A single permittivity is a mean over directions, and the single index and the reflectance follow from the mean electronic permittivity. The principal indices are listed lowest first, and the birefringence is their spread.", "Tensors have x along a and y in the plane of a and b, and a Born tensor is that of the atom at its site's listed position, with a row for each direction of the field. An element's sites are numbered in the structure's order.", "The structure's stability wasn't tested in HSE06.", "The values leave out spin–orbit coupling."], "caution": "Some of these results are doubtful; see the notes after them.", "values": {"electronic_permittivity": 5.24, "refractive_index": 2.29, "principal_refractive_indices": [2.161, 2.35, 2.35], "birefringence": 0.189, "reflectance_below_the_gap": 0.154, "electronic_polarisability_Å3_per_formula_unit": 13.7, "electronic_permittivity_tensor": [[5.52, 0, 0], [0, 5.52, 0], [0, 0, 4.67]], "born_charges_e": [{"site": "Sr", "mean": 2.57, "tensor": [[2.38, 0.14, 0], [0.13, 2.38, 0], [0, 0, 2.93]]}, {"site": "Pt", "mean": 3.34, "tensor": [[3.54, 1.29, 0], [-1.29, 3.54, 0], [0, 0, 2.94]]}, {"site": "O1", "mean": -2.14, "tensor": [[-1.57, 0.01, 0], [0, -1.57, 0], [0, 0, -3.28]]}, {"site": "O2", "mean": -2.1, "tensor": [[-2.58, 1.68, 0], [1.68, -2.58, 0], [0, 0, -1.12]]}]}, "structure": {"origin_choice": 2, "cell": {"a": 5.494, "c": 26.05}, "sites": [["Sr", "16d", 0, 0.25, 0.0499], ["Pt", "8a", 0, 0.25, 0.375], ["O", "16d", 0, 0.25, 0.2955], ["O", "16f", 0.1855, 0.4355, 0.125]], "relaxed_in": "r²SCAN", "starting_structure": "a calculated one from the Alexandria database"}, "ground_state": {"method": "r²SCAN", "program": "dft", "energy_above_hull_meV_per_atom": 12, "magnetic_order": "none"}, "notes_on_the_results": {"notes": ["Where the gap without exact exchange is narrow or closed, as it is here, HSE06's electronic permittivity can be far off.", "The remaining notes are on the crystal's structure and ground state.", "In our tests on compounds of Rh, Ir, Pd, Pt or Au with oxygen or a halogen, so narrow a gap in r²SCAN was typically 45 to 65% narrower than HSE06's, which may itself be too wide."]}, "run_times": {"this_property": ["HSE06 single point (28 atoms, 25 k-points): 39 s on 16 vCPUs (Intel Xeon).", "HSE06 DFPT permittivity and Born charges with their ground state (28 atoms, 25 k-points, further k-points of its own for the field's response): 3.0 min on 32 vCPUs (Intel Xeon).", "Together these used 1.7 vCPU-hours."]}}